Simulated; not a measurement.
{"formula": "Ra2CoReO6", "space_group": "Fm-3m", "property": "relaxed structure and formation energy", "method": {"name": "r²SCAN+U (U = 2.3 eV on Co)", "program": "dft", "known_error": "On oxides and halides with a U in our tests, it missed measured formation enthalpies by 0.03 eV per atom and volumes by 1% on average."}, "notes": ["DFT took every step of the relaxation. No distortion of lower symmetry was looked for, except any that an order of spins or orbitals brings, so the crystal may be unstable against one.", "The values with spin–orbit coupling rest on a further run, with no atom moved and the spins started along c. All the others leave it out.", "The hull is built from a list of measured and predicted phases of these elements, in the same method. Most of those were relaxed by a learned potential and then loosely by DFT, which in a few left the potential's cell as it was.", "The energies of the metals with a U, and of O₂, F₂ and Cl₂, each have a shift that is fitted to measured formation enthalpies.", "The formation energy is relative to bcc Ra, Co's fitted energy, hcp Re and O₂'s fitted energy.", "Our list of phases has no other structure of this formula, so none was compared.", "Nearly all the compounds of Ra from which the hull is built are copies of like elements' compounds, so a missing competing phase is likelier than usual.", "Radium has no stable isotope, so this crystal is radioactive.", "Its two gaps alone don't show whether spin–orbit coupling has inverted the bands.", "The magnetic orders were compared without spin–orbit coupling, which is strong on Re, and can change which is lowest.", "r²SCAN+U can choose the wrong magnetic order, or give one to a crystal that really has none."], "caution": "Some of these results are doubtful; see the notes after them.", "structure": {"cell": {"a": 8.218}, "sites": [["Ra", "8c", 0.25, 0.25, 0.25], ["Co", "4a", 0, 0, 0], ["Re", "4b", 0.5, 0.5, 0.5], ["O", "24e", 0.265, 0, 0]], "relaxed_in": "r²SCAN+U (U = 2.3 eV on Co)", "before_relaxation": {"source": "a guess, made by putting other elements into another crystal's structure, with its cell estimated from like compounds, by learned potentials and a fit to DFT's volumes", "space_group": "Fm-3m", "cell": {"a": 8.129}, "sites": [["Ra", "8c", 0.25, 0.25, 0.25], ["Co", "4a", 0, 0, 0], ["Re", "4b", 0.5, 0.5, 0.5], ["O", "24e", 0.2609, 0, 0]]}}, "values": {"formation_energy_eV_per_atom": -2.332, "energy_above_hull_meV_per_atom": 31, "band_gap_eV": 0.08, "gap_is_direct": false, "least_direct_gap_eV": 0.11, "density_g_per_cm3": 9.49, "volume_Å3_per_atom": 13.87, "magnetic_order": "ferrimagnetic", "kind_of_order_is_decided_in_this_method": true, "net_moment_μB_per_formula_unit": 2.0, "formation_energy_with_spin_orbit_eV_per_atom": -2.327, "band_gap_with_spin_orbit_eV": 0.07, "dimensions_of_bonding": 3, "is_polar": false, "nearest_neighbours_Å": {"Re–O": 1.93, "Co–O": 2.18, "Ra–O": 2.91}, "neighbours": {"Ra": "12 O at 2.91 Å [RaO₁₂ cuboctahedron]", "Co": "6 O at 2.18 Å [CoO₆ octahedron]", "Re": "6 O at 1.93 Å [ReO₆ octahedron]", "O": "1 Re at 1.93 Å, 1 Co at 2.18 Å (Re–O–Co 180°) and 4 Ra at 2.91 Å"}, "shortest_distances_of_other_pairs_Å": {"Ra–Co": 3.56, "Ra–Re": 3.56}, "lowest_mixture_of_other_formulas": [{"formula": "Ra4CoRe2O12", "space_group": "R-3m", "share_of_atoms": 0.95, "formation_energy_eV_per_atom": -2.488, "structure_is_by_analogy": true}, {"formula": "Co", "share_of_atoms": 0.05}], "energy_above_that_mixture_meV_per_atom": 31}, "notes_on_the_results": {"notes": ["Through its 12 O, Ra shares faces with 6 Ra, 4 Co and 4 Re, and corners with 12 Ra. Through its 6 O, Co shares faces with 8 Ra, and corners with 6 Re. Through its 6 O, Re shares faces with 8 Ra, and corners with 6 Co.", "The lowest calculated mixture of competing phases rests on the fitted energy of Co, with which that metal's compounds are usually off by 0.1 eV for each of its atoms, and seldom by over 0.3. Alloys and other metal-rich compounds of Co are left out in r²SCAN+U, and one of them might lower the mixture.", "Occupations of the d shells' natural orbitals, out of 1 for each spin, with U = 2.3 eV on Co: Co, majority 1.00, 0.99 × 4 and minority 0.99 × 2, 0.13, 0.09 × 2.", "The electrons with a U may settle in several states, and this is the lowest that a search found in this cell. The orbitals with a U have less symmetry than the starting structure, and the atoms were free to follow.", "The band gap is indirect, from a point near k = (0.65, 0.39, 0.39) to a point near k = (0.99, 0.5, 0.01). Both edges of the gap belong to the minority spin. The least direct gap within one spin lies at a point near k = (0.7, 0.39, 0.39). Here k is in the reciprocal axes of the conventional cell.", "The crystal has moments on Re, which has no U, and in our tests on such compounds so narrow a gap in r²SCAN+U was typically a seventh of HSE06's."]}, "run_times": {"relaxation_and_ground_state": ["r²SCAN+U single point, 17 runs (10 atoms): from 15 s (50 k-points, spin-polarised, light settings) to 1.8 min (4×4×4 k-mesh, spin-polarised) on 4 vCPUs (Intel Xeon), summing to 12 min.", "r²SCAN+U single point, 7 runs (64 k-points, spin-polarised, light settings): from 16 s (20 atoms) to 2.3 min (40 atoms) on 16 vCPUs, summing to 8.1 min.", "r²SCAN+U search for the lowest filling of the orbitals, 3 runs (10 atoms, 16 k-points, spin-polarised, light settings): 10 s to 1.8 min each on 4 vCPUs (Intel Xeon), summing to 3.0 min.", "r²SCAN+U relaxation, 13 runs (spin-polarised): from 36 s (10 atoms, 7×7×7 k-mesh, 2 steps) to 28 min (40 atoms, 100 k-points, 15 steps) on 16 vCPUs, summing to 2.2 h.", "r²SCAN+U relaxation (20 atoms, 160 k-points, spin-polarised, 16 steps): 35 min on 32 vCPUs (Intel Xeon).", "r²SCAN+U relaxation, with its SCF unconverged (20 atoms, 160 k-points, spin-polarised, 3 steps): 12 min on 16 vCPUs (Intel Xeon).", "r²SCAN+U single point with band energies, 3 runs (10 atoms, 8×8×8 k-mesh, spin-polarised): from 28 s (bands at 15 k-points) to 51 s (bands at 190 k-points) on 16 vCPUs (Intel Xeon), summing to 2.0 min.", "r²SCAN+U single point with band energies (10 atoms, 6×6×6 k-mesh, bands at 19 k-points, spin-polarised): 59 s on 4 vCPUs (Intel Xeon).", "r²SCAN+U+SOC single point with band energies, 2 runs (10 atoms, 6×6×6 k-mesh): 4.0 min (bands at 19 k-points) and 9.0 min (with a search for the band edges over many further k-points) on 16 vCPUs (Intel Xeon).", "Together these used 64 vCPU-hours."]}}